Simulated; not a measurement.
{"formula": "Au2Ga2Bi", "space_group": "I4/mmm", "property": "electric field gradients and quadrupole couplings", "method": {"name": "r²SCAN", "program": "dft", "known_error": "These runs use's own PAW data, which differ from the ground state's."}, "notes": ["Spin–orbit coupling is left out, which can move the gradients at and beside Au and Bi. In our tests it moved some heavy elements' by next to nothing, and Bi's in Bi₂Se₃ by over half."], "caution": "Some of these results are doubtful; see the notes after them.", "values": {"sites": {"Au": {"Vzz_1e21_V_per_m2": -14.6, "asymmetry": 0.0, "isotope": "197Au", "quadrupole_coupling_size_MHz": 194, "highest_NQR_line_MHz": 96.8}, "Ga": {"Vzz_1e21_V_per_m2": -0.86, "asymmetry": 0.0, "isotope": "69Ga", "quadrupole_coupling_size_MHz": 3.55, "highest_NQR_line_MHz": 1.78}, "Bi": {"Vzz_1e21_V_per_m2": -23.2, "asymmetry": 0.0, "Vzz_axis": "along c", "isotope": "209Bi", "quadrupole_coupling_size_MHz": 236, "highest_NQR_line_MHz": 39.4}}}, "structure": {"cell": {"a": 4.045, "c": 12.432}, "sites": [["Au", "4e", 0, 0, 0.3856], ["Ga", "4d", 0, 0.5, 0.25], ["Bi", "2a", 0, 0, 0]], "relaxed_in": "r²SCAN", "starting_structure": "a calculated one from the Alexandria database"}, "ground_state": {"method": "r²SCAN", "program": "dft", "energy_above_hull_meV_per_atom": 97, "magnetic_order": "none"}, "notes_on_the_results": {"notes": ["The gradients are for atoms at rest. Vzz is the tensor's principal value of largest size. A coupling is the size of eQVzz/h, for the isotope's tabulated quadrupole moment Q (Stone, IAEA, INDC(NDS)-0833, 2021, and for Bi arXiv:2503.19488).", "By Löwdin's projections in the DFT code, Bi's p orbital along the axis of Vzz holds 1.02 electrons, and the two across it 1.03 each on average. These counts move charge from anions to cations, so they compare only between sites with like neighbours, and to about 0.03 electron. In our tests an imbalance of under 0.2 electron followed the gradient poorly.", "The gradient at Au is less sure than the known error says. Those of linear gold(I) were 11 to 38% too small, and those of square-planar gold(III) up to 1.9 mm/s off, most of all where the measured one is near zero.", "At Au and Ga, a coarser mesh of k-points may change the gradient by up to a quarter, or by 0.04 × 10²¹ V/m² where it is small."]}, "run_times": {"this_property": ["r²SCAN single point with electric field gradients (5 atoms, 4,000 k-points): 19 s on 4 vCPUs (Intel Xeon).", "r²SCAN single point with electric field gradients on a coarser k-mesh as a check (5 atoms, 1,944 k-points): 20 s on 4 vCPUs (Intel Xeon).", "r²SCAN single point (5 atoms, 864 k-points): 11 s on 4 vCPUs (AMD EPYC).", "Together these used 3.3 vCPU-minutes."]}}